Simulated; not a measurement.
{"formula": "La5Cu2Zn5", "space_group": "C2/m", "property": "optical response and colour of a metal", "method": {"name": "r²SCAN", "program": "dft", "known_error": "In our tests on 21 metals, its reflectance near 633 nm missed the measured one by 4 percentage points in the median, but by 19 to 28 in copper, TiN and AuAl₂, and in an earlier test by 38 in VN."}, "notes": ["The spectrum is that of independent particles, without local fields or spin–orbit coupling. The free electrons' damping isn't calculated, but taken as 0.1 eV. The transitions between bands are smeared by 0.1 eV, and their lifetimes, which would smooth peaks and dips, are left out.", "A reflectance is a flat surface's at normal incidence, and the colour is that of its mirror reflection in daylight. They and ε are means over polarisations. The film is free-standing and has that mean ε, and the sunlight is AM1.5G. The sphere is far smaller than the wavelength, and a value for a range is a mean over photon energy.", "r²SCAN misplaces the f levels of La, so the transitions from or to them are unreliable.", "The lowest plasmon is taken as the first energy at which ε₁ rises through zero with an ε₂ under 2, or under 5 if that zero is sharp. The strongest peak of energy loss can lie far higher. Over 8 eV ε₁ often grazes zero, so the plasmon can be many eV wide, and another zero could have counted. Its energy hasn't been tested against measurement."], "values": {"unscreened_plasma_energy_of_free_electrons_eV": 2.68, "least_unscreened_plasma_energy_over_polarisations_eV": 2.28, "polarisation_of_plasmon_and_onset": "in the direction in which the crystal conducts best", "lowest_plasmon_eV": 11.94, "interband_onset_eV": null, "reflectance_percent": {"450 nm": 54, "550 nm": 62, "633 nm": 66, "650 nm": 66}, "permittivity_at_633_nm": {"ε1": -10, "ε2": 15}, "interband_ε2": {"0.5 eV": 101, "0.75 eV": 66, "1 eV": 47, "1.25 eV": 32, "1.5 eV": 22, "2 eV": 14, "3 eV": 7.2, "5 eV": 6.8}, "plasmonic_quality_−ε1/ε2_at_633_nm": 0.69, "colour_CIELAB": {"L*": 83, "a*": 0, "b*": 8, "C*": 8}, "sunlight_absorbed_by_an_opaque_piece_percent": 34, "daylight_through_a_10_nm_film_percent": 33, "width_of_hyperbolic_range_eV": 0.0, "absorption_of_a_small_sphere_in_water_um2_per_um3": {"400 to 700 nm": 26, "700 to 1350 nm": 4.6}, "mean_interband_ε2_from_800_to_2500_nm": 50}, "structure": {"cell": {"a": 16.043, "b": 4.373, "c": 11.712, "beta": 133.99}, "sites": [["La", "2a", 0, 0, 0], ["La", "4i", 0.1029, 0, 0.4065], ["La", "4i", 0.1903, 0, 0.8053], ["Cu", "4i", 0.3483, 0, 0.7354], ["Zn", "2d", 0, 0.5, 0.5], ["Zn", "4i", 0.2602, 0, 0.3325], ["Zn", "4i", 0.4415, 0, 0.1494]], "relaxed_in": "r²SCAN", "starting_structure": "a calculated one from the Alexandria database"}, "ground_state": {"method": "r²SCAN", "program": "dft", "energy_above_hull_meV_per_atom": 68, "magnetic_order": "none"}, "notes_on_the_results": {"notes": ["The free electrons' plasma energy is 2.68 eV (3.3 along b, 2.4 perpendicular to the bc plane and 2.3 along c). The plasmon is given for light polarised in the direction in which the crystal conducts best. That polarisation's ε₁ first rises through zero at 4.21 eV, but with an ε₂ of 4.8 that is too damped to count as a plasmon. With such a loss a zero counts only if its width is under a fifth of its energy, and this one's width is 3.98 eV. The lowest zero that is sharp, or has little loss, is the plasmon at 11.94 eV.", "Up to 8 eV, the mean ε₂ of the transitions between bands has a local peak of 6.9 at 4.9 eV. For light polarised in the direction in which the crystal conducts best, the ε₂ of the transitions between bands is already over 1 at 0.3 eV, the lowest energy that is looked at, so no onset is given. A clear window, in which it stays under 1 just above the plasmon, is looked for only where the plasmon lies under 5 eV.", "At 633 nm, depending on the polarisation, the reflectance runs from 62 to 70%, a contrast of 7 points by the unrounded values.", "The absorption of a small sphere of it in water has no strong, clear peak between 0.5 and 5 eV, but rises to 71 μm² per μm³ by 5 eV. The sphere's plasmon needs ε₁ near −3.5 and a small ε₂.", "From 4.21 eV to 4.95 eV, ε₁ is negative for one polarisation and positive for another. But to count as hyperbolic it has to be larger in size than ε₂ in both, and no such range is 0.05 eV wide. Within that stretch it comes nearest at 4.53 eV, where ε is −1.4 + 5.3i at 59° from c and 1.4 + 5.2i along b."]}, "run_times": {"this_property": ["r²SCAN single point with independent-particle optics (12 atoms, 240 k-points, 220 bands, k·p interpolation between the k-points): 90 s on 16 vCPUs (AMD EPYC)."]}}